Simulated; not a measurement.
{"formula": "La3Mg2Ni4", "space_group": "C2/m", "property": "Bader charges", "method": {"name": "r²SCAN, with Bader's analysis of the density", "program": "our DFT code", "known_error": "In our tests on over 100 crystals, our DFT code's and VASP's mean charges of an element differed by 0.01 e in the median, and by about 0.3 e at most, in perchlorates, where our DFT code's match a calculation with all the electrons."}, "notes": ["Sites are numbered by element in the order of the structure's list, and are given only where an element's atoms differ by 0.05 e or more.", "A Bader charge is not an oxidation state: in a salt it's usually smaller, and in an alloy it also counts how the atoms share the space.", "Our own script averages the atoms' charges, and gives any maximum of the density on a bond between two like atoms of a non-metal or metalloid to those atoms.", "Electrons between the atoms, as in an electride, count as an atom's unless the density has a maximum there."], "values": {"mean_charges_e": {"La": 1.15, "Mg": 1.31, "Ni": -1.52}, "charges_of_unlike_sites_e": {"La1": 1.3, "La2": 1.07, "Ni1": -1.58, "Ni2": -1.45}, "mean_basin_volumes_Å3": {"La": 24.9, "Mg": 8.5, "Ni": 24.9}}, "structure": {"cell": {"a": 10.209, "b": 4.101, "c": 9.189, "beta": 96.1}, "sites": [["La", "2a", 0, 0, 0], ["La", "4i", 0.3736, 0, 0.6208], ["Mg", "4i", 0.3243, 0, 0.2136], ["Ni", "4i", 0.0761, 0, 0.6145], ["Ni", "4i", 0.2823, 0, 0.9314]], "relaxed_in": "r²SCAN", "starting_structure": "a calculated one from the Alexandria database"}, "ground_state": {"method": "r²SCAN", "program": "our DFT code", "energy_above_hull_meV_per_atom": 52, "magnetic_order": "none"}, "run_times": {"this_property": ["Our DFT code, r²SCAN single point with Bader charges (9 atoms, 480 k-points): 21 s on 16 vCPUs (AMD EPYC)."]}}